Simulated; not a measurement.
{"conductor": "Ir (fcc)", "grain_boundary": "asymmetric 38.2° tilt boundary about [111], (0 1 -1)/(-5 8 -3)", "series": ["Asymmetric tilt boundaries about [111] in Ir (fcc)", "The asymmetric 38.2° tilt boundary about [111], (0 1 -1)/(-5 8 -3) in cubic conductors"], "method_of_the_energies": "Plane-wave PAW DFT in our DFT code, at 0 K, without vibrations or spin–orbit coupling. The periodic cell has 169 atoms, and two boundaries about 17 Å apart, which an inversion makes alike. r²SCAN relaxed its atoms (to 0.015 eV/Å, on a coarser mesh, and without the program's test for saddles) and its third vector. The energies are single points on a mesh of 28 k-points in the whole zone, in a single layer along the normal, with a Gaussian smearing of 0.15 eV extrapolated to none, and with the search for lower electronic states on. Those in PBEsol and RPBE are on r²SCAN's structures, scaled evenly to each method's own bulk volume. The plane waves fade out smoothly around 570 eV in r²SCAN, 450 eV in PBEsol and 450 eV in RPBE. The boundary's energy is the excess over the perfect crystal, on the same k-points in the plane, so that much of their error cancels.", "method_of_the_resistance": "Landauer transmission at zero bias between two semi-infinite perfect crystals, from plane-wave PAW DFT in our DFT code, in r²SCAN, PBEsol, LAK (the meta-GGA of Lebeda, Aschebrock and Kümmel) and PBEsol+SOC (with spin–orbit coupling), all on one structure. The junction's potential comes from a slab of 242 atoms, with about 15 Å or more of each crystal, k-points that span 38 Å or more, a Gaussian smearing of 0.1 eV and no search for lower electronic states. Each crystal's potential comes from a bulk run of its own. The plane waves fade out smoothly around 570 eV in r²SCAN, 330 eV in PBEsol, 570 eV in LAK and 330 eV in PBEsol+SOC. The conductance per area, G, is averaged over the electrons' energies at 300 K, with the atoms at rest, and is summed over 72 inequivalent k-points in r²SCAN, on a fixed mesh of 14×10. With G₁ and G₂ the perfect crystals' ballistic conductances, the specific resistance is 1/G − (1/G₁ + 1/G₂)/2, a formula that takes the arriving electrons' directions to be randomised. 1 fΩ m² is 10⁻¹⁵ Ω m². The junction is one boundary of the periodic cell, cut midway to the next on each side, and not relaxed again. The program's second, refined self-consistent run was left out.", "structure_found_by": "Learned potentials only proposed the structures. 2 independent searches, and one more from their best, made 3,600 trials on the learned NEP89 and PET-MAD-XS, many with annealing, that varied the grains' slide and the boundary's number of atoms. The learned PET-MAD ranked the best. r²SCAN relaxed 5 candidates, and this is the lowest that ended soundly, as the relaxation's mesh ranked them. No larger repeat was tried, and the search kept the boundary to a layer about 10 Å thick.", "tests": "These tests began from our usual meshes, which have a single layer of k-points along the normal. We tested one randomly drawn high-angle boundary in each of nine conductors, in r²SCAN. Grains about 1.7 times as thick changed the energy by at most 3%. Outside MoSi2, they changed the resistance by 4% in Cu and by under 2% in the rest. In six, 18 Å of each crystal in place of 11, and a finer sum over k-points, each changed the resistance by under 1%. MoSi2's changed by 7% with a longer slab and by 2% with a finer sum. Searches twice as long, from other seeds, changed the energy by at most 1.9% for eight boundaries in elemental metals and eight in compounds, but two of their resistances by 5 and 9%. For one boundary each in CoAl, RhAl, IrAl, NiSi and NiSi2, 22 Å of each crystal in place of 15 changed the resistance by at most 0.4%, though a crystal's potential had strayed by up to 0.5 eV. On 15 ordered grain boundaries in 11 conductors, 25 Å of each crystal in the slab changed the resistance by at most 0.5%. As a second code, SIESTA with TBtrans repeated 21 of our smaller general boundaries and faults in PBEsol, on the same structures and by the same formula. Of those, 9 had guests, and all were drawn at random. Our DFT code's whole resistance differed from SIESTA's by a median 0.9%, and by at most 19%.", "lab_check": "This method missed its lab check. As a share of what measured polycrystals show for each boundary crossed, which is itself uncertain by up to twofold, the median resistance of three to five clean general boundaries was about 110% in Al, 30% in Cu and 30% in Ni. Against less certain measurements it was about 110% in Ag, 50% in Au and 90% in Mo. In Zn the search gave too few boundaries to compare. Earlier studies by this method missed too, as real boundaries in bulk metals resisted more than the calculated ones. These energies haven't been compared with measurements.", "geometry": {"chosen": "As one of a series of tilts about [111], with unlike planes on the two sides.", "lower grain": {"plane": "(0 1 -1)", "along_x": "[-1 -1 -1]"}, "upper grain": {"plane": "(-5 8 -3)", "along_x": "[-1 -1 -1]"}, "disorientation_deg": 38.2, "that_smallest_equivalent_rotation's_axis_from_the_boundary's_normal_deg": 90, "sigma": 7, "largest_strain_of_either_grain_in_the_plane_percent": 0.0, "r²SCAN_lattice_constants_A": [3.845, 3.845, 3.845]}, "energy_J_m2": {"r²SCAN": 1.81, "PBEsol": 1.99, "RPBE": 1.66}, "resistance": {"r²SCAN": {"specific_resistance_fOhm_m2": 0.716, "conductance_per_fOhm_m2": 0.8238, "perfect_crystal's_ballistic_conductance_per_fOhm_m2": {"lower grain": 2.01, "upper grain": 2.0}, "percent_of_channels_reflected": {"lower grain": 59.0, "upper grain": 58.9}, "percent_that_must_reflect_for_want_of_a_channel_at_the_same_wavevector_of_this_cell": {"lower grain": 4.0, "upper grain": 4.0}, "change_in_the_resistance_on_every_other_k_point_percent": 0.5}, "PBEsol": {"specific_resistance_fOhm_m2": 0.696, "conductance_per_fOhm_m2": 0.8398, "perfect_crystal's_ballistic_conductance_per_fOhm_m2": {"lower grain": 2.03, "upper grain": 2.01}, "percent_of_channels_reflected": {"lower grain": 58.6, "upper grain": 58.3}, "percent_that_must_reflect_for_want_of_a_channel_at_the_same_wavevector_of_this_cell": {"lower grain": 4.0, "upper grain": 4.0}, "change_in_the_resistance_on_every_other_k_point_percent": -0.7}, "LAK": {"specific_resistance_fOhm_m2": 0.761, "conductance_per_fOhm_m2": 0.7888, "perfect_crystal's_ballistic_conductance_per_fOhm_m2": 1.97, "percent_of_channels_reflected": 60.0, "percent_that_must_reflect_for_want_of_a_channel_at_the_same_wavevector_of_this_cell": 4.0, "change_in_the_resistance_on_every_other_k_point_percent": 0.7}, "PBEsol+SOC": {"specific_resistance_fOhm_m2": 0.729, "conductance_per_fOhm_m2": 0.7994, "perfect_crystal's_ballistic_conductance_per_fOhm_m2": {"lower grain": 1.93, "upper grain": 1.91}, "percent_of_channels_reflected": {"lower grain": 58.5, "upper grain": 58.1}, "percent_that_must_reflect_for_want_of_a_channel_at_the_same_wavevector_of_this_cell": {"lower grain": 5.0, "upper grain": 4.0}, "change_in_the_resistance_on_every_other_k_point_percent": -0.2}}, "its_range_across_methods_as_percent_of_their_mean": 9.0, "resistivity_that_one_such_boundary_across_a_line_every_10_nm_would_add_uOhm_cm": {"r²SCAN": 7.16, "PBEsol": 6.96, "LAK": 7.61, "PBEsol+SOC": 7.29}, "resistance_over_that_of_a_wall_that_scatters_every_electron_at_random": {"r²SCAN": 1.4, "PBEsol": 1.4, "LAK": 1.5, "PBEsol+SOC": 1.4}, "copper_by_the_same_methods": {"of": "the same boundary", "specific_resistance_fOhm_m2": {"r²SCAN": 0.186, "PBEsol": 0.186, "LAK": 0.191}, "this_one's_over_that": {"r²SCAN": 3.8, "PBEsol": 3.7, "LAK": 4.0}}, "another_form_of_this_boundary": {"about": "In r²SCAN, the next form, as the relaxation's mesh ranked them.", "energy_J_m2": 1.91, "specific_resistance_fOhm_m2": 0.651}, "the_boundary": {"about": "In r²SCAN, against the perfect crystal with as many atoms. An atom is disturbed if its dozen or so nearest neighbours lie, as a root mean square, over 0.27 Å from their places on either side.", "repeat's_area_A2": 73.2, "excess_volume_A3_per_A2": 0.36, "disturbed_atoms_per_nm2": 41.0, "thickness_of_their_layer_A": 7.8, "change_in_pairs_within_3.28_A_per_nm2": {"Ir–Ir": -28.7}, "shortest_distances_A": {"Ir–Ir": {"here": 2.53, "in_the_bulk": 2.72}}, "roomiest_hole's_distance_to_its_atoms_A": {"here": 2.21, "in_the_bulk": 1.92}}, "structure": {"repeat_in_the_plane_A": [[6.6597, 0.0, 0.0], [-2.2199, 10.9879, 0.0]], "lower_crystal": {"fills_the_heights_below_A": -0.68, "vectors_A": [[-2.2199, 1.5697, 0.0], [-2.2199, -3.1394, 0.0], [2.2199, 0.7849, 1.3594]], "atoms_A": [["Ir", 4.44, 3.924, 0.0]]}, "atoms_between_A": [["Ir", 4.439, 8.633, -0.021], ["Ir", 4.442, 3.929, -0.003], ["Ir", 2.219, 10.207, 0.0], ["Ir", 2.22, 5.494, 0.0], ["Ir", 2.221, 0.78, 0.0], ["Ir", -0.003, 7.059, 0.003], ["Ir", 0.001, 2.355, 0.021], ["Ir", -0.004, 9.418, 1.351], ["Ir", 2.22, 7.852, 1.352], ["Ir", 2.222, 3.139, 1.354], ["Ir", -0.001, -0.007, 1.355], ["Ir", 4.436, 1.566, 1.368], ["Ir", 4.441, 6.28, 1.368], ["Ir", 0.004, 4.71, 1.372], ["Ir", 4.441, 3.922, 2.703], ["Ir", 0.007, 7.067, 2.708], ["Ir", 4.44, 8.631, 2.715], ["Ir", 2.219, 0.78, 2.718], ["Ir", 2.224, 5.498, 2.719], ["Ir", -0.004, 2.349, 2.724], ["Ir", 2.223, 10.206, 2.735], ["Ir", 2.221, 7.856, 4.05], ["Ir", 2.218, 3.144, 4.063], ["Ir", 4.448, 6.291, 4.072], ["Ir", 0.003, 0.0, 4.074], ["Ir", -0.006, 9.413, 4.077], ["Ir", 4.436, 1.57, 4.085], ["Ir", 0.0, 4.703, 4.092], ["Ir", 2.214, 5.503, 5.423], ["Ir", 4.459, 3.91, 5.431], ["Ir", -0.004, 7.063, 5.435], ["Ir", 2.217, 0.784, 5.44], ["Ir", 4.431, 8.636, 5.44], ["Ir", -0.01, 2.332, 5.44], ["Ir", 2.215, 10.22, 5.444], ["Ir", 2.247, 3.127, 6.71], ["Ir", 4.441, 6.258, 6.776], ["Ir", -0.003, 9.427, 6.781], ["Ir", 2.218, 7.833, 6.785], ["Ir", -0.006, 4.683, 6.811], ["Ir", 6.623, 0.002, 6.813], ["Ir", 4.494, 1.599, 6.907], ["Ir", 4.396, 3.951, 8.028], ["Ir", 2.05, 0.919, 8.082], ["Ir", -0.003, 6.993, 8.134], ["Ir", 4.416, 8.6, 8.144], ["Ir", 2.244, 10.21, 8.152], ["Ir", 2.307, 5.575, 8.207], ["Ir", 1.166, 3.391, 8.979], ["Ir", 2.177, 7.849, 9.383], ["Ir", 0.07, 9.528, 9.463], ["Ir", 4.452, 10.818, 9.506], ["Ir", 5.572, 2.185, 9.521], ["Ir", -0.896, 4.966, 9.896], ["Ir", 3.451, 0.722, 10.187], ["Ir", -1.101, 7.48, 10.387], ["Ir", 3.374, 3.356, 10.46], ["Ir", 3.377, 6.025, 10.795], ["Ir", 1.186, 1.841, 11.051], ["Ir", 3.522, 8.897, 11.266], ["Ir", 1.205, 4.569, 11.41], ["Ir", 5.612, 0.479, 11.71], ["Ir", 1.173, 7.289, 11.815], ["Ir", 5.62, 3.164, 12.04], ["Ir", 1.132, 9.961, 12.1], ["Ir", -1.043, 5.845, 12.4], ["Ir", 3.391, 1.672, 12.606], ["Ir", -1.005, 8.546, 12.793], ["Ir", 3.406, 4.392, 12.974], ["Ir", 1.193, 0.209, 13.214], ["Ir", 3.406, 7.08, 13.36], ["Ir", 1.196, 2.913, 13.557], ["Ir", 3.42, 9.761, 13.767], ["Ir", 1.185, 5.619, 13.939], ["Ir", 5.625, 1.48, 14.172], ["Ir", 1.199, 8.31, 14.315], ["Ir", 5.633, 4.157, 14.552], ["Ir", 3.416, 0.003, 14.72], ["Ir", -1.017, 6.853, 14.93], ["Ir", 3.417, 2.712, 15.129], ["Ir", -1.03, 9.543, 15.339], ["Ir", 3.411, 5.395, 15.492], ["Ir", 1.189, 1.252, 15.69], ["Ir", 3.414, 8.077, 15.893], ["Ir", 1.192, 3.941, 16.07], ["Ir", 3.416, 10.778, 16.295], ["Ir", 1.201, 6.612, 16.489], ["Ir", 5.634, 2.486, 16.702]], "upper_crystal": {"fills_the_heights_above_A": 16.77, "vectors_A": [[6.6597, 0.0, 0.0], [-2.2199, 10.9879, 0.0], [-2.2199, -4.1485, 0.1942]], "atoms_A": [["Ir", 1.194, 9.318, 16.867]]}}, "run_times": ["r²SCAN relaxation of the bulk, in our DFT code (1 atoms): 6 s on 16 vCPUs (AMD EPYC).", "search for the boundary's low forms, on the learned potentials NEP89, PET-MAD-XS and PET-MAD, 3 runs: 1,840 to 1,862 s each on 32 vCPUs (AMD EPYC, Intel Xeon).", "r²SCAN relaxation of a form of the boundary, in our DFT code, 5 runs (152 to 169 atoms): 14 to 21 s each on one H100.", "r²SCAN single points of the grains' perfect crystals, in our DFT code, 2 runs (1 atoms): 8 to 12 s each on one H100.", "r²SCAN single point of the bicrystal, in our DFT code, 2 runs (162 to 169 atoms): 63 to 69 s each on one H100.", "PBEsol relaxation of the bulk, in our DFT code (1 atoms): 6 s on 16 vCPUs (AMD EPYC).", "PBEsol single point of the bicrystal, in our DFT code (169 atoms): 32 s on one H100.", "PBEsol single points of the grains' perfect crystals, in our DFT code (1 atoms): 12 s on one H100.", "RPBE relaxation of the bulk, in our DFT code (1 atoms): 9 s on 16 vCPUs (AMD EPYC).", "RPBE single point of the bicrystal, in our DFT code (169 atoms): 30 s on one H100.", "RPBE single points of the grains' perfect crystals, in our DFT code (1 atoms): 18 s on one H100.", "r²SCAN transmission in our DFT code, 2 runs (235 to 242 atoms): 149 to 168 s each on one H100.", "PBEsol transmission in our DFT code (242 atoms): 127 s on one H100.", "LAK transmission in our DFT code (242 atoms): 177 s on one H100.", "PBEsol+SOC transmission in our DFT code (242 atoms): 663 s on one H100."]}